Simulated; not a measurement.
{"title": "H₂O(g) → OH* + H*, at two neighbouring atoms of a step's edge (bare Si and bare Si) on otherwise H-covered Si(001)-2×1 with unrebonded SB steps", "sort": "dissociative adsorption", "process": "epitaxy on Si from the vapour, or its doping, pretreatment or contamination", "equation": "H₂O(g) → OH* + H*", "surface": "H-covered Si(001)-2×1 with unrebonded SB steps: a strip of the top layer, three dimers long, that repeats every eight surface spacings. The steps cross its dimer rows, and each atom of their edges keeps a dangling bond. Each dangling bond bears H, except at the reacting site. The site is two neighbouring atoms of a step's edge (Si and Si), which are bare. What it costs to uncover a site isn't counted. In the equation, * marks a group on the surface.", "molecules": ["water"], "series": [{"series": "dissociative adsorption, as the face changes (reaction: H₂O(g) → OH* + H*; crystal: Si; cover of the other sites: H)", "what_changes": "the face", "here": "(001)-2×1 with unrebonded SB steps, at two neighbouring atoms of a step's edge (bare Si and bare Si)"}, {"series": "dissociative adsorption, as the reaction changes (crystal: Si; face: (001)-2×1 with unrebonded SB steps; cover of the other sites: H; at two neighbouring atoms of a step's edge (bare Si and bare Si))", "what_changes": "the reaction", "here": "H₂O(g) → OH* + H*"}], "method": {"slab": "The slab has 7 atomic layers, and was built at the bulk's r²SCAN+rVV10 lattice constants. Its lowest two layers are held, as is the underside's ending of H. The top's reconstruction and cover were chosen, and weren't tested against others. For this record DFT relaxed all but the 128 held atoms of the slab's 302 (Si₂₀₄H₉₈), in a periodic cell of 15.37 by 30.75 Å at 90° (4.73 nm²) that is 25 Å high.", "dft": "Plane-wave PAW DFT in our DFT code, with a cutoff of 540 eV (around which the plane waves fade out), the single k-point (0.25, 0.25), Gaussian smearing of 0.02 eV and a dipole correction. Each gas is one molecule in a box, at the same cutoff. Structures were converged on r²SCAN+rVV10's own forces, to 0.03 eV/Å unless a doubt says otherwise, by our optimiser, in which a learned potential only chooses the next point. Each energy is then a single point with a search for lower electronic states, magnetic ones included. The values in HSE06-D3(BJ), rev-vdW-DF2 and RPBE are such single points on r²SCAN+rVV10's structures, and not those methods' own minima or saddles. RPBE has no dispersion term, so can put a state that dispersion binds, as it does a large adsorbed molecule, far too high.", "search": "Paths were searched with the potential PET-MAD (PET-MAD-S 1.6, learned from r²SCAN without spin), with D3(BJ) added. From 2 choices of reacting atoms it relaxed 101 poses with the bonds half made, tried to climb from 7 of them to saddles, and drove the bonds from 10 other starts, and found 17 paths, repeats included. DFT puts this surface lowest with parallel spins on its two bare atoms, but the potential knows no spin and searched on the closed shell's structure, so a radical's route could have been missed. 3 of the lowest paths were then tried in DFT. The record gives one that runs downhill from the gas if there is one, and otherwise the lowest, preferring those without side reactions. Each saddle has a negative curvature in DFT, and was followed down on both sides. A lower path, or another reaction altogether, may exist. Any barrier between the gas and the path's start wasn't searched for in DFT.", "zero_point_terms": "They are harmonic, from the vibrations of 12 atoms at and around the reacting bonds, with all the others held. Each is for r²SCAN+rVV10's own states, and needn't suit a method whose value is between others.", "warnings": "The optimiser's points go through the program's interface for dynamics, which can warn of a trajectory's energy whenever the search jumps to an unrelated structure. A real change of electronic state at a given structure shows against its single point, and is then listed as a doubt."}, "known_errors": ["This sort of step missed our check against measurements. Against 3 measured activation energies of hydrides' and HCl's sticking on Si(001) and Ge(001), with zero-point terms added and the lowest of our mechanisms for each, r²SCAN+rVV10 was off by 0.33 eV on average (98% of their mean size), and too low in each. On the same structures the error was 0.26 eV (77%) in HSE06-D3(BJ), 0.21 eV (62%) in rev-vdW-DF2, 0.19 eV (57%) in RPBE. An apparent activation energy of sticking is only a rough measure of the saddle's energy from the gas.", "In 94 random steps of this kind, a second search with two to four times the tries found a path more than 0.1 eV lower, or one with no barrier, in 6, where barriers averaged 1.0 eV. Six slower ones hadn't ended, and neither search can find a mechanism that wasn't among its routes.", "On our structures, mostly of non-metals, VASP's single points repeated 133 of r²SCAN+rVV10's barriers to 0.008 eV on average (1% of their mean size), and 159 reaction energies to 0.012 eV (1%). A finer k-mesh moved such values by under 0.01 eV on average (under 1%), and by 0.17 eV at most.", "Energies are electronic ones, extrapolated to no smearing, with no zero-point, thermal or entropy terms and no spin–orbit coupling. They hold for this slab and coverage, and the slab's size wasn't varied for this case."], "doubts": ["Some of these results are doubtful; see the notes after them."], "reacting_bonds": {"site_and_mechanism": "OH goes to a surface Si atom and H to the other", "bonds_to_form": ["O303–Si27", "H304–Si28"], "bonds_to_break": ["O303–H304"]}, "outcome": "One saddle was found on the path.", "values": [{"quantity": "barrier", "definition": "The energy of the saddle less that of the path's start.", "eV": {"r²SCAN+rVV10": 0.07, "HSE06-D3(BJ)": 0.13, "rev-vdW-DF2": 0.06, "RPBE": 0.09}, "agreement": "The slab's 3 methods with dispersion span 0.07 eV.", "zero_point_term_to_add_eV": {"r²SCAN+rVV10": -0.13}}, {"quantity": "saddle's energy from the gas", "definition": "The energy of the saddle less that of the reactants apart. It's negative where the saddle lies below the gas's level.", "eV": {"r²SCAN+rVV10": -0.82, "HSE06-D3(BJ)": -0.76, "rev-vdW-DF2": -0.93, "RPBE": -0.38}, "agreement": "The slab's 3 methods with dispersion agree on the sign, and span 0.17 eV, or 21% of r²SCAN+rVV10's value. RPBE, without dispersion, has the same sign as r²SCAN+rVV10.", "zero_point_term_to_add_eV": {"r²SCAN+rVV10": -0.05}}, {"quantity": "reverse barrier", "definition": "The energy of the saddle less that of the path's end.", "eV": {"r²SCAN+rVV10": 2.08, "HSE06-D3(BJ)": 2.03, "rev-vdW-DF2": 1.92, "RPBE": 2.01}, "agreement": "The slab's 3 methods with dispersion span 0.16 eV, or 8% of r²SCAN+rVV10's value.", "zero_point_term_to_add_eV": {"r²SCAN+rVV10": -0.06}}, {"quantity": "adsorption energy", "definition": "The energy of the path's start less that of the reactants apart. It's negative where the gas binds. In that state Si27–O303 formed already, though none of the step's bonds has parted. Only places near the reacting sites were searched.", "eV": {"r²SCAN+rVV10": -0.89, "HSE06-D3(BJ)": -0.89, "rev-vdW-DF2": -0.99, "RPBE": -0.47}, "agreement": "The slab's 3 methods with dispersion agree on the sign, and span 0.10 eV, or 11% of r²SCAN+rVV10's value. RPBE, without dispersion, has the same sign as r²SCAN+rVV10.", "zero_point_term_to_add_eV": {"r²SCAN+rVV10": 0.08}}, {"quantity": "reaction energy", "definition": "The energy of the path's end less that of the reactants apart. It's negative where the step releases energy. The product is the minimum in which this path ends, and may not be the lowest.", "eV": {"r²SCAN+rVV10": -2.9, "HSE06-D3(BJ)": -2.79, "rev-vdW-DF2": -2.84, "RPBE": -2.39}, "agreement": "The slab's 3 methods with dispersion agree on the sign, and span 0.11 eV, or 4% of r²SCAN+rVV10's value. RPBE, without dispersion, has the same sign as r²SCAN+rVV10.", "zero_point_term_to_add_eV": {"r²SCAN+rVV10": 0.01}}], "rate_constants": {"about": "log₁₀ of rates in s⁻¹ over one saddle at one site, by harmonic transition-state theory. Each takes its method's energies, and r²SCAN+rVV10's quantum vibrations of the atoms that the zero-point terms cover, with those under 50 cm⁻¹ raised to that. The spread is that of the methods with dispersion. It isn't the whole error, since tunnelling, other paths, anharmonic motion and the other atoms' entropy are left out. None is given where a barrier is too low for the theory, or from a molecule that the method binds by under 3kT. They haven't been checked against measurements, and aren't rates of growth or etching.", "tables": [{"of": "Backwards from the path's end over the saddle.", "rates": [{"celsius": 400, "log10_per_second": {"r²SCAN+rVV10": -2.6, "HSE06-D3(BJ)": -2.2, "rev-vdW-DF2": -1.4, "RPBE": -2.0}, "spread_in_decades": 1.2}, {"celsius": 600, "log10_per_second": {"r²SCAN+rVV10": 0.9, "HSE06-D3(BJ)": 1.2, "rev-vdW-DF2": 1.8, "RPBE": 1.3}, "spread_in_decades": 0.9}, {"celsius": 800, "log10_per_second": {"r²SCAN+rVV10": 3.1, "HSE06-D3(BJ)": 3.3, "rev-vdW-DF2": 3.8, "RPBE": 3.4}, "spread_in_decades": 0.7}, {"celsius": 1000, "log10_per_second": {"r²SCAN+rVV10": 4.6, "HSE06-D3(BJ)": 4.8, "rev-vdW-DF2": 5.2, "RPBE": 4.9}, "spread_in_decades": 0.6}]}]}, "notes": ["In the potential, 5 of the 17 paths that were found reached the product with no saddle."], "states": {"about": "All of these are r²SCAN+rVV10's, unless a key names another method. An atom's number is its place in the cell, and a bonded neighbour is any atom within about 1.3 times the sum of the covalent radii, which at a saddle can be a mere contact. Energies count from the surface before the step, with any arriving gas far away. An imaginary wavenumber is from DFT's curvature along a direction that the optimiser's model gave, so its size is a lower limit. Stiff vibrations are the harmonic ones above 1300 cm⁻¹, of the atoms around the reacting bonds alone. Bader's charges are left out where their basins were doubtful, and on a slab with covalent bonds between like atoms, where their signs can mislead. Löwdin's are on another scale, and are too positive by the electrons that their orbitals miss, as their mean shows. Atoms' moments are Hirshfeld's. A slab's gap and edges are those of the whole thin slab at its k-points, surface states and underside included, so they aren't the material's own. Those points omit Γ, so they can overstate even the slab's gap, and serve only to compare states. Where a molecule has no bound empty level, its LUMO is a state of its box. The dipole is the whole cell's, and is positive where its positive end is on top.", "in_order": [{"state": "the surface before the step", "is": "a minimum", "stiff_vibrations_per_cm": [2158, 2165], "bonded_neighbours_Å": {"Si27": "Si59 2.32, Si3 2.34, Si58 2.35", "Si28": "Si59 2.32, Si4 2.34, Si60 2.35"}, "loewdin_charges_e": {"Si27": 0.01, "Si28": 0.01, "mean of all atoms": 0.04}, "moments_muB": {"cell": -2.0, "Si27": -0.59, "Si28": -0.59}, "gap_eV": {"r²SCAN+rVV10": 1.11, "HSE06-D3(BJ)": 1.45}, "band_edges_from_the_vacuum_eV": {"r²SCAN+rVV10": {"highest_filled": -5.06, "lowest_empty": -3.95}, "HSE06-D3(BJ)": {"highest_filled": -5.25, "lowest_empty": -3.8}}, "dipole_e_Å": 0.43}, {"state": "the arriving gas", "is": "a molecule of H₂O", "lengths_Å": {"O303–H304": 0.96}, "stiff_vibrations_per_cm": [1642, 3812, 3915], "bonded_neighbours_Å": {"O303": "H304 0.96, H305 0.96", "H304": "O303 0.96"}, "loewdin_charges_e": {"O303": -0.73, "H304": 0.43, "mean of all atoms": 0.04}, "homo_lumo_gap_eV": {"r²SCAN+rVV10": 7.22, "HSE06-D3(BJ)": 7.97}}, {"state": "the path's start", "is": "a minimum", "energy_eV": -0.89, "lengths_Å": {"O303–Si27": 1.89, "H304–Si28": 2.46, "O303–H304": 1.02}, "stiff_vibrations_per_cm": [1568, 2139, 2159, 2770, 3431], "bonded_neighbours_Å": {"Si27": "O303 1.89, Si59 2.33, Si3 2.34, Si58 2.38", "Si28": "Si59 2.35, Si4 2.37, Si60 2.40", "O303": "H305 0.98, H304 1.02, Si27 1.89", "H304": "O303 1.02"}, "loewdin_charges_e": {"Si27": 0.42, "Si28": -0.3, "O303": -0.56, "H304": 0.38, "mean of all atoms": 0.04}, "gap_eV": {"r²SCAN+rVV10": 1.51, "HSE06-D3(BJ)": 1.92}, "dipole_e_Å": 0.48}, {"state": "the saddle", "is": "a saddle", "energy_eV": -0.82, "lengths_Å": {"O303–Si27": 1.82, "H304–Si28": 1.99, "O303–H304": 1.18}, "angles_deg": {"H304–O303–Si27": 105, "O303–H304–Si28": 149}, "imaginary_wavenumber_per_cm": 929, "stiff_vibrations_per_cm": [1412, 2146, 2162, 3536], "bonded_neighbours_Å": {"Si27": "O303 1.82, Si59 2.33, Si3 2.34, Si58 2.40", "Si28": "Si59 2.35, Si4 2.36, Si60 2.41", "O303": "H305 0.98, H304 1.18, Si27 1.82", "H304": "O303 1.18"}, "loewdin_charges_e": {"Si27": 0.46, "Si28": -0.22, "O303": -0.59, "H304": 0.26, "mean of all atoms": 0.04}, "gap_eV": {"r²SCAN+rVV10": 1.74, "HSE06-D3(BJ)": 2.16}, "dipole_e_Å": 0.44}, {"state": "the path's end", "is": "a minimum", "energy_eV": -2.9, "lengths_Å": {"O303–Si27": 1.66, "H304–Si28": 1.5, "O303–H304": 3.69}, "stiff_vibrations_per_cm": [2142, 2159, 2166, 3755], "bonded_neighbours_Å": {"Si27": "O303 1.66, Si3 2.35, Si59 2.36, Si58 2.38", "Si28": "H304 1.50, Si59 2.34, Si4 2.36, Si60 2.37", "O303": "H305 0.96, Si27 1.66", "H304": "Si28 1.50"}, "loewdin_charges_e": {"Si27": 0.63, "Si28": 0.14, "O303": -0.73, "H304": -0.05, "mean of all atoms": 0.04}, "gap_eV": {"r²SCAN+rVV10": 1.97, "HSE06-D3(BJ)": 2.43}, "dipole_e_Å": 0.35}]}, "structures": {"about": "Positions in Å of the reacting groups and the atoms that hold them, with the vacuum along +z. The slab is periodic in its plane, so two bonded atoms may be printed a cell apart. The minima and saddles are r²SCAN+rVV10's.", "the path's start": "Si3 8.45 15.42 14.99; Si4 10.86 15.31 14.95; Si27 7.85 13.61 13.64; Si28 11.38 13.22 13.96; Si58 5.76 13.43 12.53; Si59 9.74 13.47 12.28; Si60 13.33 13.45 12.58; O303 8.31 12.17 14.77; H304 9.32 12.13 14.75; H305 7.97 11.26 14.61", "the saddle": "Si3 8.44 15.43 15.00; Si4 10.84 15.34 14.96; Si27 7.90 13.56 13.69; Si28 11.32 13.28 13.91; Si58 5.79 13.41 12.56; Si59 9.71 13.51 12.22; Si60 13.34 13.43 12.59; O303 8.56 12.23 14.74; H304 9.73 12.29 14.59; H305 8.27 11.31 14.61", "the path's end": "Si3 8.41 15.41 15.00; Si4 10.81 15.39 15.00; Si27 7.76 13.48 13.82; Si28 11.45 13.48 13.77; Si58 5.78 13.48 12.51; Si59 9.60 13.39 12.35; Si60 13.45 13.48 12.50; O303 7.77 12.27 14.95; H304 11.45 12.26 14.64; H305 7.65 11.36 14.68"}, "notes_on_the_results": {"doubts": ["Another proposed path, which might be lower, came to nothing in DFT. The path has a hump, at which no saddle was found.", "The total spin changes between the reactants apart and the path's start. The crossing between the spin states wasn't calculated, and may lie higher or slow the step."]}, "run_times": ["relaxations with the learned potential PET-MAD and D3(BJ) (302 atoms): 51 s on 8 vCPUs (AMD EPYC).", "r²SCAN+rVV10 relaxation in our DFT code, with the learned potential PET-MAD choosing the steps, 2 runs (302 atoms): 612 to 679 s each on 16 vCPUs (AMD EPYC).", "a run of our DFT code that needed more memory, 14 runs (302 to 305 atoms): 146 to 295 s each on 16 vCPUs (AMD EPYC, Intel Xeon).", "r²SCAN+rVV10 single point in our DFT code, with a search for lower electronic states, 7 runs (302 to 305 atoms): 315 to 595 s each on 32 vCPUs (AMD EPYC, Intel Xeon).", "r²SCAN+rVV10 single point in our DFT code, with a search for lower electronic states (302 atoms): 1,069 s on 16 vCPUs (AMD EPYC).", "search for the step's paths with the learned potential PET-MAD and D3(BJ) (305 atoms): 1,788 s on 16 vCPUs (Intel Xeon).", "r²SCAN+rVV10 relaxation in our DFT code, with the learned potential PET-MAD choosing the steps, 3 runs (302 to 305 atoms): 408 to 1,406 s each on 32 vCPUs (AMD EPYC).", "r²SCAN+rVV10 relaxation of a molecule in our DFT code, with the learned potential PET-MAD choosing the steps (3 atoms): 17 s on 8 vCPUs (AMD EPYC).", "r²SCAN+rVV10 single point of a molecule in our DFT code, with a search for lower electronic states (3 atoms): 13 s on 8 vCPUs (AMD EPYC).", "r²SCAN+rVV10 search for saddles and their ends in our DFT code, with the learned potential PET-MAD choosing the steps (305 atoms): 18,751 s on 32 vCPUs (AMD EPYC).", "rev-vdW-DF2 single point of a molecule in our DFT code, with a search for lower electronic states (3 atoms): 9 s on 8 vCPUs (AMD EPYC).", "RPBE single point of a molecule in our DFT code, with a search for lower electronic states (3 atoms): 5 s on 8 vCPUs (AMD EPYC).", "HSE06-D3(BJ) single point of a molecule in our DFT code, with a search for lower electronic states (3 atoms): 10 s on 8 vCPUs (AMD EPYC).", "rev-vdW-DF2 single point in our DFT code, with a search for lower electronic states (302 atoms): 498 s on 32 vCPUs (AMD EPYC).", "RPBE single point in our DFT code, with a search for lower electronic states (302 atoms): 754 s on 16 vCPUs (AMD EPYC).", "HSE06-D3(BJ) single point in our DFT code, with a search for lower electronic states (302 atoms): 52 s on one H200.", "rev-vdW-DF2 single points on 3 structures in our DFT code, with a search for lower electronic states (305 atoms): 564 s on 32 vCPUs (Intel Xeon).", "RPBE single points on 3 structures in our DFT code, with a search for lower electronic states (305 atoms): 1,197 s on 16 vCPUs (AMD EPYC).", "HSE06-D3(BJ) single points on 3 structures in our DFT code, with a search for lower electronic states (305 atoms): 146 s on one H200.", "r²SCAN+rVV10 force constants by finite differences in our DFT code, 3 runs (305 atoms): 3,608 to 4,098 s each on 16 vCPUs (AMD EPYC).", "r²SCAN+rVV10 force constants by finite differences in our DFT code (3 atoms): 33 s on 8 vCPUs (AMD EPYC).", "r²SCAN+rVV10 force constants by finite differences in our DFT code (302 atoms): 3,284 s on 32 vCPUs (Intel Xeon)."]}